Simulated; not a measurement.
{"formula": "RbLiZrS3", "space_group": "Cmcm", "property": "relaxed structure and formation energy", "method": {"name": "r²SCAN", "program": "dft", "known_error": "On compounds other than oxides and halides in our tests, it missed measured formation enthalpies by 0.06 eV per atom and volumes by 1.6% on average. Its competing phases and elements may have used any of our builds. Put on one zero, their energies agreed within 0.13 meV per atom in nine of ten, but about one magnetic run in fifty ended in another state."}, "notes": ["A learned potential took the relaxation's first steps, and DFT finished it. No distortion of lower symmetry was looked for, except any that an order of spins or orbitals brings, so the crystal may be unstable against one.", "The hull is built from a list of measured and predicted phases of these elements, in the same method. Most of those were relaxed by a learned potential and then loosely by DFT, which in a few left the potential's cell as it was.", "In our tests the cohesive energies of 22 transition metals missed by 0.4 eV per atom on average, and a compound carries its elements' errors in proportion.", "A label such as S1 counts that element's sites, in the structure's order.", "Our list of phases has no other structure of this formula, so none was compared.", "The gap in r²SCAN is typically 20 to 30% too narrow, by our tests."], "values": {"formation_energy_eV_per_atom": -1.733, "energy_above_hull_meV_per_atom": 0, "cohesive_energy_eV_per_atom": 4.55, "band_gap_eV": 1.66, "gap_is_direct": false, "least_direct_gap_eV": 1.92, "density_g_per_cm3": 3.34, "volume_Å3_per_atom": 23.18, "magnetic_order": "none", "dimensions_of_bonding": 3, "is_polar": false, "nearest_neighbours_Å": {"Li–S": 2.32, "Zr–S": 2.59, "Rb–S": 3.34}, "neighbours": {"Rb": "8 S (2 at 3.34, 2 at 3.44 and 4 at 3.51 Å)", "Li": "4 S (2 at 2.32 and 2 at 2.33 Å) [LiS₄ tetrahedron, angles 105 to 125°]", "Zr": "6 S (4 at 2.59 and 2 at 2.61 Å) [ZrS₆ octahedron, angles 85 to 95°]", "S1": "2 Li at 2.32 Å (111° apart), 2 Zr at 2.61 Å and 2 Rb at 3.34 Å", "S2": "1 Li at 2.33 Å, 2 Zr at 2.59 Å and 3 Rb (1 at 3.44 and 2 at 3.51 Å)"}, "shortest_distances_of_other_pairs_Å": {"Li–Zr": 3.22, "Rb–Li": 3.72, "Rb–Rb": 3.83, "Li–Li": 3.83, "Zr–Zr": 3.83}, "lowest_mixture_of_other_formulas": [{"formula": "Li2ZrS3", "space_group": "C2/m", "share_of_atoms": 0.5, "formation_energy_eV_per_atom": -1.732, "structure_is_by_analogy": true}, {"formula": "Rb2ZrS3", "space_group": "C2/c", "share_of_atoms": 0.5, "formation_energy_eV_per_atom": -1.733, "structure_is_from": "Alexandria"}], "energy_above_that_mixture_meV_per_atom": 0}, "structure": {"cell": {"a": 3.826, "b": 14.48, "c": 10.042}, "sites": [["Rb", "4c", 0, 0.2624, 0.25], ["Li", "4c", 0, 0.5423, 0.25], ["Zr", "4a", 0, 0, 0], ["S", "4c", 0, 0.9512, 0.25], ["S", "8f", 0, 0.383, 0.5447]], "relaxed_in": "r²SCAN", "before_relaxation": {"source": "a calculated one from the Open Quantum Materials Database", "space_group": "Cmcm", "cell": {"a": 3.833, "b": 14.612, "c": 10.046}, "sites": [["Rb", "4c", 0, 0.2614, 0.25], ["Li", "4c", 0, 0.5381, 0.25], ["Zr", "4a", 0, 0, 0], ["S", "4c", 0, 0.9474, 0.25], ["S", "8f", 0, 0.3838, 0.5469]]}}, "notes_on_the_results": {"notes": ["Through its 4 S, Li shares edges with 4 Zr, and corners with 2 Li (Li–S–Li 111°). Through its 6 S, Zr shares edges with 4 Li and 2 Zr, and corners with 2 Zr (Zr–S–Zr 149°). That count leaves out Rb.", "The formation energy is relative to bcc Rb, bcc Li, ω-Zr (lower in r²SCAN than its usual form) and orthorhombic S₈.", "The relaxed crystal is itself among the listed phases, one from OQMD.", "No moments survive from a start with parallel spins.", "The band gap is indirect, from Γ to the zone-boundary point k = (0.5, 0.5, 0). The least direct gap lies at Γ. Here k is in the reciprocal axes of the conventional cell."]}, "run_times": {"relaxation_and_ground_state": ["The learned potential PET-MAD, first guess at the structure, which DFT may not use (12 atoms): 10 s on 4 vCPUs (AMD EPYC).", "r²SCAN single point, 2 runs (12 atoms): 11 s (144 k-points) and 17 s (48 k-points, spin-polarised) on 4 vCPUs (Intel Xeon).", "r²SCAN relaxation (12 atoms, 48 k-points, 5 steps): 15 s on 4 vCPUs (Intel Xeon).", "r²SCAN single point with band energies (12 atoms, 48 k-points, bands at 67 k-points): 5 s on 16 vCPUs (Intel Xeon).", "r²SCAN single point with band energies (12 atoms, 48 k-points, bands at 29 k-points): 13 s on 4 vCPUs (Intel Xeon).", "Together these used 5.7 vCPU-minutes."]}}